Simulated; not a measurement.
{"property": "capture of carriers at a defect's level", "host": "monoclinic HfO₂", "formula": "HfO2", "space_group": "P2_1/c", "defect": "Ba on a site of Hf next to C on a site of O", "symbol": "Ba_Hf–C_O", "level": "(+1/0)", "lies_on": "site 2 of O's 2 kinds (3 Hf at a mean 2.08 Å in the crystal)", "series": ["Capture at the levels of Ba_Hf–C_O in monoclinic HfO₂", "Capture at the (+1/0) level of Ba_Hf in monoclinic HfO₂, alone and with a neighbouring defect", "Capture at the (+1/0) level of C_O in monoclinic HfO₂, alone and with a neighbouring defect"], "method": "Every value is calculated by DFT, and not measured, in our plane-wave PAW DFT code. Each is under its method's name: the screened hybrid HSE06; DD-r²SCAN, which is r²SCAN with a share of 1/ε∞ = 0.22 of unscreened exact exchange; the middle-range hybrid HISS; or plain r²SCAN, whose gap is too narrow. The cell has 144 sites, on r²SCAN's lattice, with one mean-value k-point and smooth cutoffs centred on 510 eV (HSE06 and HISS) and 540 eV (DD-r²SCAN and r²SCAN). Each charge's start came from a search of many sites, shapes and spins in r²SCAN and HSE06, on an earlier build. HSE06 relaxed those starts. To find two states that a downhill path joins, one charge's structure is then given the other charge and relaxed. Each method relaxed both states at those spins, and followed each along the line through the minima, with closed shells kept unpolarised. Lower electronic states were searched for at both minima's structures, and not at the other points. The points take a looser SCF tolerance than the default, which moved a test's energy by under 0.2 meV. Where the carrier leaves its orbital on the defect, the difference of the two curves is extended as a straight line. Levels have Kumagai and Oba's correction (Phys. Rev. B 89, 195205), and count from that method's own band edges. The ions beyond the cell are added, as a second vibration that a point charge displaces, to the relaxation energies, Huang–Rhys factors, light, barriers and cross-sections. Cross-sections follow Alkauskas, Yan and Van de Walle (Phys. Rev. B 90, 075202), on each method's anharmonic curves. All take HSE06's electron–phonon coupling with the bands within 26 meV of the edge, uncorrected for the cell's charge, and a point charge's Sommerfeld factor at HSE06's harmonic mean mass. That analysis is by our own code. There is no spin–orbit coupling, dispersion term, vibrational entropy or narrowing of the gap by vibrations.", "lab_check": {"result": "This kind missed most of the marks that were set before it was compared with measurements. Only its levels passed. The figures are HSE06's, mostly for Si, Ge and GaN, and no gate oxide or silicon nitride was checked.", "levels": "Passed in HSE06 and DD-r²SCAN, and missed in the other two. 55 of 57 were found, and missed by 0.13 eV on average (10% of the gap), and by up to 0.67. DD-r²SCAN's missed by 0.13, HISS's by 0.18 and r²SCAN's by 0.28. Differences within a host missed by 0.14 eV, which is 90% of their mean size, though those over 0.2 eV had the right sign in 93% of pairs. The only three in oxides (Ga₂O₃ and ZnO) were all about 0.4 eV too shallow (34 to 71% of their depth). HSE06's gaps of GaN and AlN are 8% too narrow, and the other hybrids' 5 to 16% too wide. Oxides' gaps may be further off.", "relaxation_energies": "Missed. 20 were too large by 0.17 eV on average (53% of the measured mean), as an offset and not a factor, and the other hybrids' were larger still. In GaN about 0.07 eV of that comes from how the measured ones are defined. Changes within a host were good to 28%, and those over 0.1 eV had the right sign in 96% of pairs. Ten phonon energies were 37% too low, largely as they leave out the ions beyond the cell.", "light": "Missed. All 16 energies were too low, by 0.45 eV on average (17%; DD-r²SCAN's missed by 12% and HISS's by 11%) and by up to 1.3 in ZnO, though changes over 0.2 eV within a host all had the right sign. Ten widths in GaN were within 11% on average, but their order was unreliable.", "cross_sections": "Missed badly. 30 of 44 got a value. The 16 that release under three times their relaxation energy were off by a median factor of 10, and by up to 10⁵. The other 14 were off by a median factor of about 6,000, and by up to 10¹⁰ or more, nearly all too low, as were all 7 at attractive centres.", "barriers": "Missed. The cross-sections' own had a value for only 11, which missed by 0.02 eV on average, or as much as their size. Of the 16 classical barriers on the curves, 8 were under 0.1 eV, and the rest were 0.12 to 2.3 eV. So a high barrier or a small cross-section here doesn't show that the real capture is slow."}, "known_error": "A random sample, of 69 levels of 25 defects, was repeated in HSE06 in a cell about twice as large, at one k-point. In gaps over 2 eV the levels moved by 0.3% of the gap on average, the relaxation energies by 1.5% of their mean and the barriers by 5% of theirs. In narrower gaps those were 1.3%, 7% and 27%, the last mostly in a few cases. Cross-sections typically moved under twofold, but at worst by over 10⁵ (in Ge). By the later, fuller set of those repeats, about one in nine distances between the minima, and one in seven Huang–Rhys factors, moved by 10% or more. Searching 26 crossings in all coordinates changed their barriers by about 20% of their mean, and lowered 5 by over 0.1 eV. In a small cell, VASP's HSE06 repeated 172 sums of the two relaxation energies to 0.3% of their mean in the wider gaps, and to 0.5% in the narrower. In one more it ended in another electronic state, and was 55% higher. A barrier that rests on an extended curve is rough. Searching 61 defects again, with three times the random moves, found a lower state at 7 of their 183 stable charges (4%).", "definitions": "Q is the mass-weighted distance along the straight line from the higher charge's minimum (x = 0) to the lower's (x = 1). A charge's relaxation energy is its energy at the other's structure above its own minimum. Its phonon energy is from the cell's curvature along Q about that minimum, and its Huang–Rhys factor counts the phonons in its relaxation. A barrier on the curves is the least classical energy at which the two states meet, with the carrier at its band's edge. Tunnelling or a crossing off the line can make a real activation energy far lower, and a repulsive centre's field adds to it. Marcus's is (released − λ)²/4λ, for the mean relaxation energy λ, where the two are within twofold. A capture is inverted if it releases more than the final charge's relaxation energy. Light's energies are vertical ones, between the level and that band's edge. They're given where they lie in the gap and both charges keep the carrier on the defect, and don't show that it glows. A width is at half height, for a Gaussian. It takes one vibration along the line for all those in the cell, and so is narrower than they would give wherever soft and stiff ones both take part. A cross-section is for direct capture by many phonons alone, into one final structure, and is the coefficient over √(3kT/m), with the density-of-states mass. It leaves out capture through excited or hydrogen-like states, other vibrations, Auger capture and light, so a real one can be far larger. The carrier is taken to be in its band, though many oxides trap holes by themselves. A host's atom between the sites, with an empty site beside it, has sometimes just swung aside by about 1 Å, with its bonds whole. A small v is a vacancy.", "notes_with_values_in_HSE06_unless_they_name_another_method": ["In this host HSE06 traps a hole with no defect, about 0.11 eV from its band's edge. So a defect binds one only by as much as its level is deeper than that.", "Some of these results are doubtful; see the notes after them."], "band_gap_eV": {"HSE06": 5.72, "DD-r²SCAN": 6.58, "HISS": 6.58, "r²SCAN": 4.59}, "level_above_valence_band_eV": {"HSE06": 3.56, "DD-r²SCAN": 4.09, "HISS": 4.23, "r²SCAN": 2.79}, "distance_between_the_minima_u½Å": {"HSE06": 2.93, "DD-r²SCAN": 2.99, "HISS": 3.02, "r²SCAN": 2.92}, "longest_move_of_an_atom_Å": {"HSE06": 0.21, "DD-r²SCAN": 0.22, "HISS": 0.22, "r²SCAN": 0.22}, "part_of_each_relaxation_energy_from_ions_beyond_the_cell_eV": 0.28, "states": [{"charge": 1, "net_spin_μB": 1, "structure_in_HSE06": "One C lies between the sites, with 2 O at 1.39 to 1.41 Å and 2 Hf at 2.37 to 2.45 Å. One Ba lies 0.54 Å from a 7-fold site of Hf, with 8 O at 2.35 to 3.34 Å. A 3-fold site of O is empty, 2.10 Å from the C and 1.55 Å from the Ba. Those two atoms are 3.09 Å apart.", "relaxation_energy_eV": {"HSE06": 1.46, "DD-r²SCAN": 1.53, "HISS": 1.58, "r²SCAN": 1.4}, "phonon_energy_meV": {"HSE06": 31, "DD-r²SCAN": 31, "HISS": 31, "r²SCAN": 31}, "Huang_Rhys_factor": {"HSE06": 42.0, "DD-r²SCAN": 44.0, "HISS": 45.0, "r²SCAN": 40.0}}, {"charge": 0, "net_spin_μB": 0, "structure_in_HSE06": "One C lies between the sites, with 2 O at 1.48 to 1.52 Å and 2 Hf at 2.18 to 2.41 Å. One Ba lies 0.53 Å from a 7-fold site of Hf, with 7 O at 2.36 to 2.87 Å and 1 C at 2.96 Å. A 3-fold site of O is empty, 2.10 Å from the C and 1.55 Å from the Ba. Those two atoms are 2.96 Å apart.", "relaxation_energy_eV": {"HSE06": 1.42, "DD-r²SCAN": 1.49, "HISS": 1.57, "r²SCAN": 1.33}, "phonon_energy_meV": {"HSE06": 38, "DD-r²SCAN": 39, "HISS": 40, "r²SCAN": 37}, "Huang_Rhys_factor": {"HSE06": 33.0, "DD-r²SCAN": 35.0, "HISS": 36.0, "r²SCAN": 32.0}}], "electron_capture": {"reaction": "Ba_Hf–C_O(+1) + e⁻ → Ba_Hf–C_O(0)", "centre": "attractive", "energy_released_eV": {"HSE06": 2.16, "DD-r²SCAN": 2.49, "HISS": 2.34, "r²SCAN": 1.8}, "barrier_on_the_curves_eV": {"r²SCAN": 0.06}, "Marcus's_barrier_eV": {"HSE06": 0.09, "DD-r²SCAN": 0.16, "HISS": 0.09, "r²SCAN": 0.03}, "emitted_light_eV": {"HSE06": 0.74, "DD-r²SCAN": 1.0, "HISS": 0.78, "r²SCAN": 0.47}, "its_width_at_0_K_eV": {"HSE06": 0.53, "DD-r²SCAN": 0.54, "HISS": 0.55}, "absorbed_light_that_frees_the_carrier_eV": {"HSE06": 3.62, "DD-r²SCAN": 4.02, "HISS": 3.92, "r²SCAN": 3.2}, "doubts_on_the_cross_section": "With the coupling at Ba_Hf–C_O(+1) instead, HSE06 gives 3.3e-17 cm². An attractive centre often captures much faster through its hydrogen-like states.", "direct_multiphonon_cross_section_at_300_K_cm²": {"HSE06": 9.6e-16, "DD-r²SCAN": 8.1e-17, "HISS": 1e-15, "r²SCAN": 6.7e-15}, "its_range_among_the_hybrids_in_decades": 1.1, "in_HSE06": {"coupling_eV_per_u½Å": 0.011, "coupling_taken_at": "Ba_Hf–C_O(0)", "Sommerfeld_factor_at_300_K": 10.0, "coefficient_at_300_K_cm³_per_s": 9e-09, "cross_section_cm²": {"150 K": 8.2e-16, "450 K": 1.3e-15}, "its_activation_energy_near_300_K_eV": 0.02}}, "hole_capture": {"reaction": "Ba_Hf–C_O(0) + h⁺ → Ba_Hf–C_O(+1)", "centre": "neutral", "energy_released_eV": {"HSE06": 3.56, "DD-r²SCAN": 4.09, "HISS": 4.23, "r²SCAN": 2.79}, "Marcus's_barrier_eV": {"HSE06": 0.78, "DD-r²SCAN": 1.1, "HISS": 1.13, "r²SCAN": 0.37}, "emitted_light_eV": {"HSE06": 2.1, "DD-r²SCAN": 2.56, "HISS": 2.66, "r²SCAN": 1.38}, "its_width_at_0_K_eV": {"HSE06": 0.59, "DD-r²SCAN": 0.6, "HISS": 0.62, "r²SCAN": 0.58}, "absorbed_light_that_frees_the_carrier_eV": {"HSE06": 4.98, "DD-r²SCAN": 5.58, "HISS": 5.8, "r²SCAN": 4.11}, "doubts_on_the_cross_section": "With the coupling at Ba_Hf–C_O(0) instead, HSE06 gives 2.2e-23 cm².", "direct_multiphonon_cross_section_at_300_K_cm²": {"HSE06": 3.5e-22, "DD-r²SCAN": "under 1e-24", "HISS": "under 1e-24", "r²SCAN": 9.3e-18}, "in_HSE06": {"coupling_eV_per_u½Å": 0.07, "coupling_taken_at": "Ba_Hf–C_O(+1)", "Sommerfeld_factor_at_300_K": 1.0, "coefficient_at_300_K_cm³_per_s": 2.3e-15, "cross_section_cm²": {"150 K": 3e-23, "450 K": 5.4e-21}, "its_activation_energy_near_300_K_eV": 0.15}}, "agreement_between_methods": {"the_level_lies": {"in the gap's upper half": "HSE06, DD-r²SCAN, HISS and r²SCAN"}, "the_lower_barrier_on_the_curves_is": {"the electron's": "HSE06, DD-r²SCAN, HISS and r²SCAN"}, "the_electron's_capture_is": {"inverted": "HSE06, DD-r²SCAN, HISS and r²SCAN"}, "the_hole's_capture_is": {"inverted": "HSE06, DD-r²SCAN, HISS and r²SCAN"}, "range_of_λ_among_the_hybrids_as_percent_of_its_mean": 9}, "atoms_in_HSE06": {"orbital_that_takes_the_carrier": "By Löwdin's projections at x = 0.5 and one k-point, which can make like atoms differ, it has 49% on C1 (mostly p), 16% on Hf3 (mostly d), 7% on O1 (mostly p) and 6% on O2 (mostly p), and 1% on the half of the atoms that is furthest from the defect.", "bonds_and_near_distances_that_change_most_Å_from_+1_to_0": ["Hf3–C1 2.450 → 2.178", "O1–C1 1.393 → 1.520", "Hf3–O10 2.053 → 2.175", "Hf5–O1 2.398 → 2.277", "O2–Hf4 2.228 → 2.133", "Hf3–O1 2.241 → 2.165"], "columns": "atom | place at x = 0, in Å from the defect's middle | move to x = 1, in Å | moments at x = 0 and 1, in μB | Bader charges likewise", "nearest_atoms": ["C1 | 0.25 -1.42 0.88 | -0.20 0.01 -0.07 | 0.49 0.00 | 0.52 -0.06", "Ba1 | -0.78 1.09 -0.61 | -0.03 -0.02 0.03 | 0.03 0.00 | 1.55 1.54", "O1 | 0.18 -0.68 2.05 | 0.06 -0.02 0.08 | 0.12 0.00 | -1.32 -1.26", "O2 | -0.19 -2.72 1.20 | 0.04 -0.10 0.02 | 0.10 0.00 | -1.31 -1.27", "Hf1 | 1.74 -1.39 -0.98 | -0.03 -0.01 0.03 | 0.04 0.00 | 2.70 2.68", "O3 | 2.63 -0.10 0.60 | 0.01 -0.01 0.01 | 0.01 0.00 | -1.43 -1.43", "O4 | -0.02 3.22 -1.24 | 0.01 -0.03 0.00 | 0.00 0.00 | -1.34 -1.34", "O5 | 0.79 -0.34 -2.54 | -0.01 0.00 0.01 | 0.00 0.00 | -1.40 -1.40", "O6 | -2.04 -0.28 -2.12 | -0.01 -0.01 0.00 | 0.00 0.00 | -1.38 -1.39", "Hf2 | 1.41 1.17 1.83 | -0.01 -0.05 0.01 | 0.01 0.00 | 2.70 2.70", "Hf3 | -1.86 -1.60 2.11 | 0.11 0.07 -0.08 | 0.07 0.00 | 2.72 2.62", "O7 | -0.37 1.96 1.73 | 0.00 0.00 0.01 | 0.00 0.00 | -1.34 -1.35", "O8 | 0.05 -2.48 -1.43 | 0.02 -0.04 -0.02 | 0.01 0.00 | -1.35 -1.34", "O9 | -2.50 -0.27 0.72 | -0.09 0.04 0.00 | 0.02 0.00 | -1.38 -1.37", "Hf4 | 1.36 -4.26 1.66 | 0.00 0.00 0.00 | 0.02 0.00 | 2.76 2.75", "Hf5 | 0.85 -1.25 4.29 | -0.01 0.00 -0.02 | 0.01 0.00 | 2.77 2.77", "O10 | -3.25 -2.76 3.07 | 0.03 0.01 -0.02 | 0.00 0.00 | -1.40 -1.41"]}, "curves_in_HSE06": {"columns": "x | Q in u½Å | the cell's energy in eV above its own minimum, of Ba_Hf–C_O(+1) | of Ba_Hf–C_O(0). Brackets mark a point that the curve leaves out, as one charge's electrons are changing their state there or before it, and a dash one that wasn't obtained.", "points": ["-1.82 | -5.34 | 2.653 | –", "-1.36 | -3.99 | 1.433 | (3.661)", "-0.84 | -2.47 | 0.563 | 2.644", "-0.36 | -1.07 | 0.117 | 1.803", "0.00 | 0.00 | 0.000 | 1.131", "0.25 | 0.73 | 0.064 | 0.695", "0.50 | 1.47 | 0.271 | 0.333", "0.75 | 2.20 | 0.637 | 0.089", "1.00 | 2.93 | 1.175 | 0.000", "1.32 | 3.87 | 2.115 | 0.163", "1.61 | 4.71 | 3.206 | 0.618", "1.89 | 5.56 | 4.541 | 1.416", "2.19 | 6.42 | (6.107) | 2.615"]}, "host_crystal": {"primitive_cell_Å": ["5.1136 0.0000 -0.0068", "0.0000 5.1816 0.0000", "-0.8647 0.0000 5.2237"], "supercell_matrix": [[-1, 2, -1], [1, 2, 1], [2, -1, -1]], "nearest_image_Å": 12.4, "means_over_directions_in_r²SCAN": {"optical_permittivity": 4.55, "static_permittivity": 17.6, "mean_longitudinal_optical_phonon_meV": 83}, "masses_of_one_band_and_valley_in_HSE06": {"electron": {"density_of_states": 1.6, "harmonic_mean": 1.3}, "hole": {"density_of_states": 3.1, "harmonic_mean": 2.7}}}, "notes_on_the_results": {"notes_with_values_in_HSE06_unless_they_name_another_method": ["In Ba_Hf–C_O(+1), C has left its site.", "Ba_Hf–C_O(+1) is never the lowest charge if another defect of the same atoms counts at -2 (a negative U), by at least 0.05 eV: +2 and -2 are equal at 3.24 eV from the valence band's edge, though their lowest states and its own aren't all on one kind of site.", "In Ba_Hf–C_O(0), C has left its site.", "Ba_Hf–C_O(0) is never the lowest charge if another defect of the same atoms counts at -2 (a negative U), by at least 0.38 eV: +2 and -2 are equal at 3.24 eV from the valence band's edge, though their lowest states and its own aren't all on one kind of site."]}, "run_times": ["HSE06 relaxation and search for lower electronic states in our DFT code, 3 runs (144 atoms): 30 to 37 s each on one H100.", "HSE06 in our DFT code: both charges' relaxations, the points of both curves, and the searches for lower electronic states (144 atoms): 264 s on one H100.", "HSE06 relaxation of the perfect supercell, and band edges in the primitive cell, in our DFT code (144 atoms): 19 s on one H200.", "HSE06 electron–phonon couplings with the band edges in our DFT code (144 atoms): 169 s on one H100.", "DD-r²SCAN in our DFT code: both charges' relaxations, the points of both curves, and the searches for lower electronic states (144 atoms): 328 s on one H100.", "DD-r²SCAN relaxation of the perfect supercell, and band edges in the primitive cell, in our DFT code (144 atoms): 17 s on one H200.", "HISS in our DFT code: both charges' relaxations, the points of both curves, and the searches for lower electronic states (144 atoms): 286 s on one H100.", "HISS relaxation of the perfect supercell, and band edges in the primitive cell, in our DFT code (144 atoms): 49 s on one H200.", "r²SCAN in our DFT code: both charges' relaxations, the points of both curves, and the searches for lower electronic states (144 atoms): 1,138 s on 32 vCPUs (Intel Xeon 6975P-C).", "r²SCAN relaxation of the perfect supercell, and band edges in the primitive cell, in our DFT code (144 atoms): 20 s on 32 vCPUs (AMD EPYC)."]}